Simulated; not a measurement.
{"formula": "CuV2O6", "space_group": "C2/m", "property": "dielectric response", "method": {"name": "r²SCAN finite displacements for the vibrations and the Born charges, by forces and Berry phases, and HSE06 perturbation theory for the electronic permittivity, at 0 K, in its magnetic order", "program": "dft", "known_error": "In our tests of this method on magnetic insulators in which HSE06 gave a value, most of them with a U, the electronic permittivity was typically 5% from the measured one (12 crystals, whose mean errors reached 10%), and the static one typically 7% (15, many measured at room temperature, whose mean errors reached 21%)."}, "notes": ["Perturbation theory here doesn't take r²SCAN with spin, so the electronic permittivity is HSE06's, on the same structure.", "The indices and the reflectance, at normal incidence, hold well below the gap and above the vibrations, and the polarisability is by Clausius and Mossotti's relation. A single permittivity is a mean over directions, and the single index and the reflectance follow from the mean electronic permittivity. The principal indices are listed lowest first, and the birefringence is their spread.", "Tensors have x along a and y in the plane of a and b, and a Born tensor is that of the atom at its site's listed position, with a row for each direction of the field. An element's sites are numbered in the structure's order.", "The listed frequencies are harmonic, at Γ and transverse, with each degenerate set given once. Stability away from Γ wasn't calculated.", "The remaining notes are on the crystal's structure and ground state.", "r²SCAN can choose the wrong magnetic order, or give one to a crystal that really has none."], "caution": "Some of these results are doubtful; see the notes after them.", "structure": {"cell": {"a": 9.197, "b": 3.502, "c": 6.507, "beta": 109.03}, "sites": [["Cu", "2a", 0, 0, 0], ["V", "4i", 0.1985, 0, 0.6646], ["O", "4i", 0.0371, 0, 0.7337], ["O", "4i", 0.3034, 0, 0.4279], ["O", "4i", 0.3464, 0, 0.8919]], "relaxed_in": "r²SCAN", "starting_structure": "a calculated one from the Alexandria database"}, "values": {"static_permittivity": 14.1, "electronic_permittivity": 5.14, "ionic_permittivity": 9.0, "refractive_index": 2.27, "principal_refractive_indices": [2.151, 2.303, 2.341], "birefringence": 0.19, "reflectance_below_the_gap": 0.15, "electronic_polarisability_Å3_per_formula_unit": 13.7, "static_permittivity_tensor": [[14.9, 0, 0.81], [0, 18.5, 0], [0.81, 0, 9.03]], "electronic_permittivity_tensor": [[5.43, 0, -0.21], [0, 5.3, 0], [-0.21, 0, 4.68]], "born_charges_e": [{"site": "Cu", "mean": 2.43, "tensor": [[2.99, 0, -0.94], [0, 1.89, 0], [0.07, 0, 2.41]]}, {"site": "V", "mean": 5.23, "tensor": [[5.33, 0, 0.6], [0, 6.32, 0], [-0.69, 0, 4.05]]}, {"site": "O1", "mean": -2.0, "tensor": [[-3.8, 0, 0.87], [0, -0.85, 0], [0.98, 0, -1.36]]}, {"site": "O2", "mean": -2.73, "tensor": [[-1.18, 0, 0.51], [0, -5.31, 0], [0.88, 0, -1.71]]}, {"site": "O3", "mean": -1.72, "tensor": [[-1.85, 0, -1.51], [0, -1.11, 0], [-1.21, 0, -2.19]]}], "infrared_active_frequencies_cm-1": [120, 151, 198, 282, 302, 313, 383, 444, 523, 531, 799, 866], "permittivity_that_each_adds": [0.07, 1.36, 1.15, 0.11, 1.61, 0.01, 0.12, 0.16, 2.72, 0.51, 0.88, 0.3], "other_optical_frequencies_cm-1": [116, 149, 224, 250, 287, 301, 365, 442, 524, 736, 824, 937], "highest_polar_longitudinal_frequency_cm-1": 988}, "ground_state": {"method": "r²SCAN", "program": "dft", "energy_above_hull_meV_per_atom": 8, "magnetic_order": "antiferromagnetic"}, "notes_on_the_results": {"notes": ["Of the 9.00 that the ions add to the mean permittivity, 2.72 comes from the vibration at 523 cm⁻¹ (kinetic energy 85% O and 15% V), 1.61 from that at 302 cm⁻¹ (72% O and 24% V) and 1.36 from that at 151 cm⁻¹ (73% Cu, 17% O and 10% V). The polar vibrations' mean frequency, weighted by what each adds and taken over inverse squares, is 269 cm⁻¹.", "The lowest optical vibration's kinetic energy is 60% O and 40% V, and the highest one's 82% O and 18% V.", "Where the gap without exact exchange is narrow or closed, as it is here, HSE06's electronic permittivity can be far off.", "The structure's symmetry forbids piezoelectricity.", "For comparison, the crystal was relaxed again and calculated wholly in PBEsol, with a U of 7 eV on Cu and 2.4 eV on V. Its volume there is 2.4% smaller. Its gap on the k-mesh is then 1.56 eV. That gives a mean electronic permittivity of 6.69 and a static one of 18.8, with the lowest vibration at 104 cm⁻¹. That relaxation, and any run in PBEsol with phonons or Berry phases, count in this record's times, but not in its values.", "The remaining notes are on the crystal's structure and ground state.", "The crystal lies 8 meV per atom above another structure of this formula, one from the Materials Project in space group P-1.", "Without a U, the gap in r²SCAN of a compound with moments on an open d shell can be several times too narrow."]}, "run_times": {"this_property": ["r²SCAN finite-difference Γ-point phonons with their ground state (18 atoms, 120 k-points, spin-polarised): 6.7 min on 16 vCPUs (Intel Xeon).", "r²SCAN single point with Berry-phase polarisation, 19 runs (18 atoms, 484 k-points, spin-polarised): 27 s to 4.5 min each on 16 vCPUs (Intel Xeon), summing to 37 min.", "HSE06 single point (18 atoms, 36 k-points, spin-polarised): 32 s on 16 vCPUs (Intel Xeon).", "HSE06 DFPT permittivity and Born charges with their ground state (18 atoms, 36 k-points, further k-points of its own for the field's response, spin-polarised): 7.7 min on 32 vCPUs (Intel Xeon).", "PBEsol+U single point, 4 runs (18 atoms, spin-polarised): from 10 s (36 k-points, light settings) to 17 s (60 k-points) on 4 vCPUs (Intel Xeon), summing to 56 s.", "PBEsol+U single point (18 atoms, 225 k-points, spin-polarised): 34 s on 16 vCPUs (Intel Xeon).", "PBEsol+U search for the lowest filling of the orbitals, 2 runs (18 atoms, 16 k-points, spin-polarised, light settings): 12 to 21 s each on 4 vCPUs (Intel Xeon).", "PBEsol+U relaxation (18 atoms, 60 k-points, spin-polarised, 8 steps): 9 s on 16 vCPUs (AMD EPYC).", "PBEsol+U single point with band energies, 3 runs (18 atoms, 225 k-points, spin-polarised): from 17 s (bands at 52 k-points) to 26 s (bands at 104 k-points) on 16 vCPUs, summing to 64 s.", "PBEsol+U DFPT Γ-point phonons, permittivity and Born charges with their ground state (18 atoms, 108 k-points, further k-points of its own for the field's response, spin-polarised): 4.3 min on 16 vCPUs (Intel Xeon).", "Together these used 18 vCPU-hours."]}}